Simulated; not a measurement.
{"formula": "SrPtF6", "space_group": "P-31c", "property": "electronic permittivity and Born charges", "method": {"name": "HSE06 perturbation theory, with the ions held, on the structure from r²SCAN", "program": "dft", "known_error": "In our tests of HSE06 on 19 crystals without moments, the electronic permittivity was typically 2% from the measured one, and at worst 35% too low."}, "notes": ["The indices and the reflectance, at normal incidence, hold well below the gap and above the vibrations, and the polarisability is by Clausius and Mossotti's relation. A single permittivity is a mean over directions, and the single index and the reflectance follow from the mean electronic permittivity. The principal indices are listed lowest first, and the birefringence is their spread.", "Tensors have x along a and y in the plane of a and b, and a Born tensor is that of the atom at its site's listed position, with a row for each direction of the field.", "The structure's stability wasn't tested in HSE06.", "The values leave out spin–orbit coupling.", "The remaining notes are on the crystal's structure and ground state.", "In our tests on compounds of Rh, Ir, Pd, Pt or Au with oxygen or a halogen, the gap in r²SCAN was typically 30 to 50% narrower than HSE06's, which may itself be too wide.", "With spin–orbit coupling a gap in r²SCAN is usually too narrow, so it needn't be nearer the real one than the gap without."], "caution": "The crystal's structure or ground state is in some doubt; see the notes after the results.", "values": {"electronic_permittivity": 2.28, "refractive_index": 1.51, "principal_refractive_indices": [1.501, 1.501, 1.531], "birefringence": 0.029, "reflectance_below_the_gap": 0.041, "electronic_polarisability_Å3_per_formula_unit": 8.98, "electronic_permittivity_tensor": [[2.25, 0, 0], [0, 2.25, 0], [0, 0, 2.34]], "born_charges_e": [{"site": "Sr", "mean": 2.66, "tensor": [[2.53, 0, 0], [0, 2.53, 0], [0, 0, 2.9]]}, {"site": "Pt", "mean": 3.02, "tensor": [[2.94, 0.15, 0], [-0.15, 2.94, 0], [0, 0, 3.19]]}, {"site": "F", "mean": -0.95, "tensor": [[-0.86, 0.38, 0.46], [0.42, -0.96, -0.55], [0.49, -0.5, -1.01]]}]}, "structure": {"cell": {"a": 5.304, "c": 10.307}, "sites": [["Sr", "2c", "1/3", "2/3", 0.25], ["Pt", "2b", 0, 0, 0], ["F", "12i", 0.0259, 0.3066, 0.6118]], "relaxed_in": "r²SCAN", "starting_structure": "a calculated one from the Alexandria database"}, "ground_state": {"method": "r²SCAN", "program": "dft", "energy_above_hull_meV_per_atom": 36, "magnetic_order": "none"}, "notes_on_the_results": {"notes": ["The remaining notes are on the crystal's structure and ground state.", "The crystal lies 36 meV per atom above another structure of this formula, one from our own calculations in space group R-3."]}, "run_times": {"this_property": ["HSE06 single point (16 atoms, 12 k-points): 6 s on 16 vCPUs (AMD EPYC).", "HSE06 DFPT permittivity and Born charges with their ground state (16 atoms, 12 k-points, further k-points of its own for the field's response): 27 s on 16 vCPUs (AMD EPYC).", "Together these used 8.8 vCPU-minutes."]}}